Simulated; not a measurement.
{"formula": "YPdCu", "space_group": "Cmcm", "property": "orbital make-up of the electronic states", "method": {"name": "r²SCAN, with Löwdin's projections of the states", "program": "our DFT code", "known_error": "In our tests on 61 crystals, our DFT code and VASP agreed within 0.05 eV on a centre and 1 point on a share nine times in ten, but another choice of orbitals often changes a share by 10 to 60% of itself, and typically moves a centre by 0.1 eV, or by 0.3 for an early metal's d and 0.7 for a metal's p."}, "notes": ["Our DFT code projects the states on free atoms' orbitals, made orthogonal by Löwdin's method, and our own script averages over energy, so counts and shares are approximate.", "A shell's centre is the mean energy of the middle 80% of its filled states, over all its element's atoms, and its marks are the means around their 10% and 90% points. Its count includes its share of the bonds, so a formally empty shell has one too.", "Energies are from the Fermi level, and states are counted down to −12 eV, or −17 for Y 4d. A shell may have gaps between its marks, so its centre is a mean and needn't be a level. Weight in a distant band can pull a mark far out, and the centre too.", "Densities of states are of both spins, and are converged to about 5%, except beside narrow peaks and in dips. Those at the Fermi level are averaged over about 0.1 eV, so beside a steep edge they take in its tail.", "The rest of the states lies in shells that aren't named, such as most elements' outer s, or in no orbital, as between the atoms. Most metals' empty p shells aren't projected on, so their neighbours' counts and shares take in part of that weight.", "The d shell of Y is wide enough to take in part of the neighbours' states, so its weight in the filled states and at the Fermi level can be too high."], "values": {"filled_shells": {"Y 4d": {"electrons_per_atom": 2.0, "centre_eV": -2.48, "lower_mark_eV": -4.7, "upper_mark_eV": -0.3}, "Pd 4d": {"electrons_per_atom": 9.3, "centre_eV": -3.58, "lower_mark_eV": -4.6, "upper_mark_eV": -2.2}, "Cu 3d": {"electrons_per_atom": 9.8, "centre_eV": -2.76, "lower_mark_eV": -4.0, "upper_mark_eV": -2.0}}, "states_at_the_fermi_level_per_eV_per_atom": 0.55, "mean_states_per_eV_per_atom_in_ranges_from_the_fermi_level": {"−1.5 to 0 eV": 0.43, "−0.3 to 0 eV": 0.47, "0 to 0.3 eV": 0.66, "0 to 1.5 eV": 0.65}, "shares_at_the_fermi_level_percent": {"Y 4d": 50, "Pd 4d": 9, "Cu 3d": 9, "the rest": 33}, "states_at_the_fermi_level_per_eV_per_atom_of_its_element": {"Y 4d": 0.81, "Pd 4d": 0.14, "Cu 3d": 0.14}}, "structure": {"cell": {"a": 4.213, "b": 9.686, "c": 5.475}, "sites": [["Y", "4c", 0, 0.2971, 0.25], ["Pd", "4c", 0, 0.5915, 0.25], ["Cu", "4a", 0, 0, 0]], "relaxed_in": "r²SCAN", "starting_structure": "a calculated one from the Alexandria database"}, "ground_state": {"method": "r²SCAN", "program": "our DFT code", "energy_above_hull_meV_per_atom": 48, "magnetic_order": "none"}, "notes_on_the_results": {"notes": ["Within 1.5 eV of the Fermi level the density of states, per eV and atom and averaged over about 0.1 eV, is highest (0.84) at +1.10 eV. Within 1.5 eV of the Fermi level it is lowest (0.33) at the lower end of that range."]}, "run_times": {"this_property": ["Our DFT code, r²SCAN single point with density of states (6 atoms, 567 k-points, 3,468-point k-mesh for the density of states): 20 s on 16 vCPUs (AMD EPYC)."]}}